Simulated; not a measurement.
{"formula": "CaNiSnO(PO4)2", "space_group": "Pnma", "property": "band gap and magnetic moments under pressure", "method": {"name": "r²SCAN+U (U = 2.4 eV on Ni), from cells of slightly less and more volume with the shape and atoms relaxed, at 0 K", "program": "dft", "known_error": "In our tests of r²SCAN on nine mostly stiff crystals without moments, the gap's dE/d ln V was on average 1.0 eV from the measured one and its dE/dP 7 meV per GPa, though a soft crystal's error per GPa can be many times that, and those tests say nothing of a magnet's slopes."}, "notes": ["The slopes leave out spin–orbit coupling, which can change them.", "The remaining notes are on the crystal's structure and ground state.", "In our tests on oxides of divalent Mn or Ni, the gap in r²SCAN with a U was mostly too narrow, by up to 1.8 eV.", "r²SCAN+U can choose the wrong magnetic order, or give one to a crystal that really has none."], "caution": "Some of these results are doubtful; see the notes after them.", "values": {"gap_slope_with_pressure_meV_per_GPa": null, "gap_slope_with_log_volume_eV": null, "least_direct_gap_slope_with_log_volume_eV": null, "log_moment_slope_with_log_volume": 0.01, "hydrostatic_bulk_modulus_GPa": 64.1}, "structure": {"cell": {"a": 14.222, "b": 6.545, "c": 7.563}, "sites": [["Ca", "4c", 0.2079, 0.25, 0.0877], ["Ni", "4a", 0, 0, 0], ["Sn", "4c", 0.1194, 0.25, 0.6516], ["P", "4c", 0.313, 0.25, 0.6188], ["P", "4c", 0.4316, 0.25, 0.1449], ["O", "4c", 0.0015, 0.25, 0.5076], ["O", "4c", 0.0636, 0.25, 0.8851], ["O", "4c", 0.2328, 0.25, 0.4726], ["O", "4c", 0.2517, 0.25, 0.7899], ["O", "4c", 0.4814, 0.25, 0.3223], ["O", "8d", 0.1294, 0.5553, 0.1098], ["O", "8d", 0.1365, 0.5662, 0.6272]], "relaxed_in": "r²SCAN+U (U = 2.4 eV on Ni)", "starting_structure": "a calculated one from the Materials Project"}, "ground_state": {"method": "r²SCAN+U", "program": "dft", "energy_above_hull_meV_per_atom": 30, "band_gap_eV": 3.52, "band_gap_with_spin_orbit_eV": 3.51, "magnetic_order": "antiferromagnetic"}, "notes_on_the_results": {"notes": ["With 2% less and more volume (steps of 0.02 in ln V), and the shape and atoms relaxed, in the same magnetic order, the pressure changes by +1.36 and −1.21 GPa, which is a bulk modulus of 64.1 GPa. Each 1% of volume changes a by 0.03%, b by 0.13% and c by 0.84%.", "The r²SCAN+U gap changes by −68 meV when squeezed and by +52 meV when stretched. Those make no single slope. The squeezed side alone gives a dE/d ln V of 3.42 eV and the stretched side 2.58, and neither counts as a result.", "The least direct gap changes by −68 meV when squeezed and by +52 meV when stretched. Those make no single slope. The squeezed side alone gives a dE/d ln V of 3.42 eV and the stretched side 2.58, and neither counts as a result.", "The integral of the spin density's size, which is 0.14 μB per atom, changes by −0.02% when squeezed and by +0.02% when stretched, so d ln m/d ln V is 0.01."]}, "run_times": {"this_property": ["r²SCAN+U relaxation in a fixed cell, 8 runs (56 atoms, 60 k-points, spin-polarised): from 1.9 min to 6.6 min (both of those: 7 steps) on 16 vCPUs, summing to 31 min.", "r²SCAN+U single point with band energies, 3 runs (56 atoms, 60 k-points, bands at 28 k-points, spin-polarised): 2.0 to 3.6 min each on 16 vCPUs (Intel Xeon), summing to 8.1 min.", "Together these used 10 vCPU-hours."]}}